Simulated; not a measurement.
{"formula": "MnPd4Au", "space_group": "C2/m", "property": "Mössbauer parameters", "of": {"nucleus": "197Au"}, "method": {"name": "r²SCAN", "program": "dft", "known_error": "Those of linear gold(I) were 11 to 38% too small, and those of square-planar gold(III) up to 1.9 mm/s off, most of all where the measured one is near zero. These runs use the DFT code's usual PAW data, as the ground state did."}, "notes": ["The hyperfine field rests on the calculated magnetic order, leaves out its orbital and dipolar parts, which can be as large, and isn't given as a value. It has hardly been tested at this nucleus, and may be several times off.", "Spin–orbit coupling is left out, which can move the gradients at and beside Au. In our tests it moved some heavy elements' by next to nothing, and Bi's in Bi₂Se₃ by over half.", "The gradients are those of the magnetic state, whose order, uneven filling of the orbitals or slight distortion can give a site a gradient or an asymmetry that the structure's symmetry forbids.", "The remaining notes are on the crystal's structure and ground state.", "r²SCAN can give a metal moments that are too large, or that the real one lacks, and can choose the wrong order."], "values": {"sites": {"Au": {"isomer_shift_mm_per_s": null, "quadrupole_splitting_mm_per_s": 0.9, "Vzz_1e21_V_per_m2": 8.29, "asymmetry": 0.42, "Vzz_axis": "towards a neighbouring Mn", "contact_hyperfine_field_T": null}}}, "structure": {"cell": {"a": 4.822, "b": 8.38, "c": 4.815, "beta": 108.98}, "sites": [["Mn", "2a", 0, 0, 0], ["Pd", "4g", 0, 0.3326, 0], ["Pd", "4h", 0, 0.1653, 0.5], ["Au", "2d", 0, 0.5, 0.5]], "relaxed_in": "r²SCAN", "starting_structure": "a calculated one from the Alexandria database"}, "ground_state": {"method": "r²SCAN", "program": "dft", "energy_above_hull_meV_per_atom": 8, "magnetic_order": "antiferromagnetic"}, "notes_on_the_results": {"notes": ["The parameters are for atoms at rest. Velocities are for the γ ray of 77.3 keV. The splitting has the sign of eQVzz, for the ground level's tabulated quadrupole moment Q of +547 mb (Stone, IAEA, INDC(NDS)-0833, 2021).", "At Au the isomer shift comes out as +1.77 mm/s.", "At Au the calculation gives a contact hyperfine field of zero.", "By Löwdin's projections in the DFT code, Au's d orbitals hold 9.69 electrons, and dxy + dx²−y² − (dxz + dyz)/2 − dz² is +0.01, with z along the axis of Vzz. These counts move charge from anions to cations, so they compare only between sites with like neighbours, and to about 0.03 electron. A positive imbalance makes Vzz more positive, but uneven p orbitals, which aren't counted, often outweigh it.", "The isomer shift is against a source in Pt, from the density at the nucleus by a straight line that is fitted to the measured shifts of 12 sites. It misses those by nearly a fifth of their range, so the shift isn't given as a value."]}, "run_times": {"this_property": ["r²SCAN single point with electric field gradients (12 atoms, 1,100 k-points, spin-polarised): 2.5 min on 16 vCPUs (Intel Xeon).", "r²SCAN single point with electric field gradients on a coarser k-mesh as a check (12 atoms, 500 k-points, spin-polarised): 2.0 min on 16 vCPUs (Intel Xeon).", "r²SCAN single point (12 atoms, 500 k-points, spin-polarised): 86 s on 16 vCPUs (Intel Xeon).", "Together these used 94 vCPU-minutes."]}}